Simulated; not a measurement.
{"formula": "CsRbKBi", "space_group": "F-43m", "property": "effective masses", "method": {"name": "r²SCAN+rVV10 without spin–orbit coupling or phonons, as the bare bands' conductivity masses, averaged over each edge's carriers at 300 K", "program": "The DFT code and BoltzTraP2 26.3.1", "known_error": "In our tests on two lead chalcogenides, of whose gaps spin–orbit coupling takes much, masses without it were about four times the measured ones or more."}, "notes": ["The distance to the next band is the least at one k-point, among the states within 0.1 eV of the edge.", "Spin–orbit coupling splits a degenerate valence top, and in our tests on nine cubic crystals made the holes' density-of-states mass 1.8 times lighter.", "The remaining notes are on the crystal's structure and ground state.", "The ground state's two gaps alone don't show whether spin–orbit coupling has inverted the bands.", "Without spin–orbit coupling, the gap in r²SCAN+rVV10 of a compound of Pb, Bi or Po can be far wider than the real one, as it is in PbTe and Bi₂Te₃.", "With spin–orbit coupling a gap in r²SCAN+rVV10 is usually too narrow, unless the bands are inverted, so it needn't be nearer the real one than the gap without."], "caution": "Some of these results are doubtful; see the notes after them.", "structure": {"cell": {"a": 8.823}, "sites": [["Cs", "4a", 0, 0, 0], ["Rb", "4c", 0.25, 0.25, 0.25], ["K", "4d", 0.75, 0.75, 0.75], ["Bi", "4b", 0.5, 0.5, 0.5]], "relaxed_in": "r²SCAN+rVV10", "starting_structure": "a calculated one from the Open Quantum Materials Database"}, "values": {"electron_mass_mₑ": 0.14, "electron_density_of_states_mass_mₑ": 0.13, "effective_density_of_conduction_states_at_300_K_per_cm3": 1.2e+18, "conduction_bottom_at": "Γ", "distance_to_the_next_conduction_band_eV": 1.2, "hole_mass_mₑ": 1.1, "hole_density_of_states_mass_mₑ": 9.0, "effective_density_of_valence_states_at_300_K_per_cm3": 6.8e+20, "valence_top_at": "X", "distance_to_the_next_valence_band_eV": 0.0}, "ground_state": {"method": "r²SCAN+rVV10", "program": "dft", "energy_above_hull_meV_per_atom": 1, "magnetic_order": "none"}, "notes_on_the_results": {"notes": ["Spin–orbit coupling, which is left out, takes much of HSE06's gap, so the real masses may be far from these, and even several times lighter.", "Two bands meet at the valence top, to within 5 meV.", "HSE06 puts the valence top at Γ, so the holes' masses may differ from these.", "Spin–orbit coupling may invert these bands, which would make these masses false."]}, "run_times": {"this_property": ["r²SCAN+rVV10 single point with band energies, 4 runs (4 atoms, 4×4×4 k-mesh): from 7 s (bands at 20 k-points) to 20 s (bands at 111 k-points) on 4 vCPUs (Intel Xeon), summing to 49 s.", "r²SCAN+rVV10 single point with band energies, 3 runs (4 atoms, 4×4×4 k-mesh): from 9 s to 13 s (both of those: bands at 320 k-points) on 16 vCPUs (Intel Xeon), summing to 32 s.", "BoltzTraP2, band interpolation and Boltzmann transport (4 atoms, 4 bands, 565 irreducible k-points): 13 s on 4 vCPUs (AMD EPYC).", "Together these used 13 vCPU-minutes."]}}